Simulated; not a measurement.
{"formula": "Y5Ir4Sn", "space_group": "P4/mmm", "property": "plasma frequency and Fermi velocity", "method": {"name": "r²SCAN", "program": "The DFT code and BoltzTraP2 26.3.1", "known_error": "In our tests on 28 metals, its plasma frequencies missed the measured ones by 13% in the median and were mostly too high, most of all in the magnets Fe and FeSn, at 1.7 and 2.6 times the measured."}, "notes": ["BoltzTraP2 interpolated the bands from 11564 irreducible k-points. The sums over the Fermi surface are at 300 K, without spin–orbit coupling. The plasma frequency is Drude's, unscreened. All electrons are taken to have one mean free path λ, which isn't calculated. Correlations that make electrons heavier are left out.", "These are the figures of the magnetic order that is given, and can change much with that order."], "caution": "The crystal's structure or ground state is in some doubt; see the notes after the results.", "structure": {"cell": {"a": 3.363, "c": 18.853}, "sites": [["Y", "1a", 0, 0, 0], ["Y", "2g", 0, 0, 0.1862], ["Y", "2g", 0, 0, 0.3724], ["Ir", "2h", 0.5, 0.5, 0.0934], ["Ir", "2h", 0.5, 0.5, 0.2822], ["Sn", "1d", 0.5, 0.5, 0.5]], "relaxed_in": "r²SCAN", "starting_structure": "a calculated one from the Alexandria database"}, "values": {"plasma_frequency_eV": 3.93, "rms_fermi_velocity_1e5_m_per_s": 6.18, "resistivity_times_mean_free_path_1e-16_ohm_m2": 21.5, "lowest_plasma_frequency_eV": 3.56, "highest_plasma_frequency_eV": 4.1, "resistivity_times_mean_free_path_along_best_axis_1e-16_ohm_m2": 19.8, "resistivity_times_mean_free_path_along_worst_axis_1e-16_ohm_m2": 26.1, "spin_polarisation_of_current_percent": -6}, "ground_state": {"method": "r²SCAN", "program": "dft", "energy_above_hull_meV_per_atom": 33, "magnetic_order": "ferromagnetic", "kind_of_order_is_decided_in_this_method": false}, "notes_on_the_results": {"notes": ["The plasma frequency is 4.10 eV in the ab plane and 3.56 along c, with a root mean square of 3.93.", "The resistivity times λ is 19.8 × 10⁻¹⁶ Ω m² in the ab plane and 26.1 along c, with a harmonic mean of 21.5.", "The mean plasma frequency is 2.70 eV for the majority spin and 2.86 eV for the minority spin, which add in squares. In these sums the two spins have 0.19 and 0.14 states per eV and atom, with root-mean-square velocities of 5.63 and 6.83 × 10⁵ m/s. With one relaxation time, the current's spin polarisation is 6%, in favour of the minority spin.", "The remaining notes are on the crystal's structure and ground state.", "The magnetic order is undecided, since the lowest states are too close to rank with confidence. DFT often gives a metal weak moments that the real one lacks, so this one's may not be real.", "Spin–orbit coupling takes the ground state's largest spin moment from 0.16 to 0.04 μB."]}, "run_times": {"this_property": ["r²SCAN single point with band energies, 41 runs (10 atoms, 484 k-points, spin-polarised): from 21 s (bands at 56 k-points) to 53 s (bands at 608 k-points) on 16 vCPUs (AMD EPYC), summing to 27 min.", "BoltzTraP2, band interpolation and Boltzmann transport, 5 runs (10 atoms, 24 bands): from 15 s (56 irreducible k-points) to 28 s (1,600 irreducible k-points) on 4 vCPUs (AMD EPYC), summing to 1.7 min.", "BoltzTraP2, band interpolation and Boltzmann transport, 2 runs (10 atoms, 24 bands): 2.0 min (4,326 irreducible k-points) and 13 min (11,564 irreducible k-points) on 32 vCPUs (AMD EPYC).", "Together these used 15 vCPU-hours."]}}